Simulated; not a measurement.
{"formula": "AgBF4", "space_group": "Pnma", "property": "lattice thermal conductivity", "of": {"temperature_K": 600}, "method": {"name": "the phonons' Boltzmann equation with three-phonon, four-phonon and isotope scattering, and wave-like tunnelling between branches, on forces from r²SCAN", "program": "The DFT code, phono3py 4.13 and FourPhonon 1.3, with our own scripts for the force constants", "known_error": "In our tests near 300 K, some in PBEsol, crystals that were too anharmonic for this method or had imaginary modes came out at 0.3 to 4 times the measured value."}, "notes": ["An element's sites are numbered in the order in which the structure lists them.", "Wavevectors q are in the reciprocal axes of the conventional cell.", "The remaining notes are on the crystal's structure and ground state.", "r²SCAN puts Cu's and Ag's filled d levels too high, so such a compound's gap is typically 1 to 2 eV too narrow, and can close."], "caution": "Some of these results are doubtful; see the notes after them.", "structure": {"cell": {"a": 8.016, "b": 5.25, "c": 6.709}, "sites": [["Ag", "4c", 0.1791, 0.25, 0.1675], ["B", "4c", 0.0665, 0.25, 0.6847], ["F", "4c", 0.2008, 0.25, 0.5523], ["F", "4c", 0.4153, 0.25, 0.9164], ["F", "8d", 0.0768, 0.0321, 0.8076]], "relaxed_in": "r²SCAN", "starting_structure": "a measured one from the Crystallography Open Database"}, "values": {"conductivity_W_per_m_K": null}, "ground_state": {"method": "r²SCAN", "program": "dft", "energy_above_hull_meV_per_atom": 0, "magnetic_order": "none"}, "notes_on_the_results": {"notes": ["The conductivity isn't settled, since at 600 K the calculated widths of its phonons are on average 59.5% of their frequencies, counting none as over 100%, and we trust this perturbation theory only up to 8%. Without four-phonon scattering, whose calculated rates are unsure once they are so high, the mean width would be 17.6%. The fitted force constants give no imaginary phonon.", "The solution itself came to 0.99 W/(m K), as a mean over directions. That and the figures below may be far off, and count as no values. In our tests, crystals that were too anharmonic mostly came out at 0.4 to 0.9 times their measured conductivities, but CuI at 4 times. The force constants were fitted to the forces in 58 randomly displaced supercells, with Born charges found by perturbation theory with r²SCAN.", "By direction, the solution came to 1.02 W/(m K) along a, 1.00 along b and 0.96 along c.", "The heat capacity is 3.14 MJ/(m³ K). In displacements as large as classical thermal motion's, the cubic forces are 21% of the harmonic ones. The strongest bonds set that figure, which says little of a loosely held atom. Over all the modes, most of which carry little heat, the phonons' widths are on average 59.5% of their frequencies, and would be 17.6% without four-phonon scattering. Four-phonon collisions make 73% of the scattering of those that carry the heat.", "Half of the heat is carried by phonons below 47 cm⁻¹, and nine tenths below 1007, in a spectrum that reaches 1174 and whose widest gap runs from 536 to 768. Half is carried by free paths of over 0.14 nm, in modes that hold 3.9% of the heat capacity. Half is carried by phonons that are faster than 1.4 km/s, and half by those that live longer than 0.21 ps. These medians follow whichever modes still carry the heat, so more scattering can raise them.", "By frequency, in steps of 200 cm⁻¹ from zero, the shares of the heat are 71, 11, 6, 0, 1 and 10%. By branch, counted from the lowest at each wavevector, the first 6 carry 17, 22, 5, 2, 3 and 2%, and the other 66 together 48%.", "These are the 8 modes with the largest shares of the heat on this mesh of 245 wavevectors, each with its number of equivalent wavevectors, its frequency, speed and lifetime, and their joint share: branch 2 at q = (0, 0, 1/7), ×2, 13 cm⁻¹, 1.8 km/s, 2.5 ps, 4.1%; branch 2 at q = (1/5, 1/7, 0), ×4, 18 cm⁻¹, 1.4 km/s, 1.6 ps, 3.6%; branch 1 at q = (0, 1/7, 1/7), ×4, 19 cm⁻¹, 1.8 km/s, 0.84 ps, 3.0%; branch 2 at q = (1/5, 1/7, 1/7), ×8, 23 cm⁻¹, 1.8 km/s, 0.47 ps, 3.0%; branch 2 at q = (1/5, 0, 0), ×2, 14 cm⁻¹, 1.7 km/s, 1.3 ps, 2.5%; branch 1 at q = (0, 1/7, 0), ×2, 10 cm⁻¹, 1.5 km/s, 1.5 ps, 2.3%; branch 1 at q = (1/5, 1/7, 1/7), ×8, 21 cm⁻¹, 1.6 km/s, 0.43 ps, 2.0%; branch 3 at q = (1/5, 0, 0), ×2, 29 cm⁻¹, 3.4 km/s, 0.26 ps, 1.9%. The modes nearest Γ also stand for the longer waves that the mesh misses, so their shares, and those of the lowest frequencies, depend on the mesh. The four-phonon rates are sampled at random, so the lifetime and share of a mode that is scattered mostly that way can be far off.", "It would be 25% higher without four-phonon scattering, the same with one isotope of each element, and the same by relaxation times, which treat every collision as resisting the flow. Tunnelling between modes gives 96% of it, or 0.96 W/(m K), which is left out of the shares of the heat above. In grains of 100 nm, whose walls scatter every phonon, it is 0.99 W/(m K), or 100% as much. Of the heat in those grains, tunnelling aside, half is carried below 48 cm⁻¹ and nine tenths below 1008, and the lowest three branches carry 44%. With the bulk crystal's tunnelling, the conductivity within such a grain is 1.02 W/(m K) along a, 1.00 along b and 0.96 along c. Tunnelling isn't calculated again for the mean values without four-phonon scattering, with one isotope of each element and in grains, but is held at 0.96 W/(m K).", "By the fitted force constants, the lowest optical mode at Γ is 29 cm⁻¹, moving the atoms mostly along b, with 67% of its kinetic energy on Ag and 31% on F (30% on F3); and the lowest mode of the waves that double the cell, at q = (0, 0, 1/2), is 20 cm⁻¹, moving the atoms mostly along b, with 63% of its kinetic energy on Ag and 34% on F (28% on F3). Under 40 cm⁻¹ the fit can be off by tens of cm⁻¹, and can hide a weak instability.", "At 600 K its phonons are strongly damped. Heat then also shifts their frequencies, which is left out, and can change the value by a third or more. The widths and the four-phonon share may be too high, and the conductivity too low, since the crystal has stiff bonds, with phonons up to 1174 cm⁻¹, and where such bonds swing, as in a molecular ion, this method can overstate four-phonon scattering.", "A separate calculation of its harmonic spectrum, by frozen waves, found no imaginary mode at its own wavevectors."]}, "run_times": {"this_property": ["Drawing of randomly displaced supercells: 3 s on 4 vCPUs (Intel Xeon).", "r²SCAN single point, 48 runs: from 8 s (120 atoms, 2 k-points) to 29 s (120 atoms, 2×2×2 k-mesh) on 16 vCPUs (AMD EPYC), summing to 10 min.", "r²SCAN single point, 14 runs: from 18 s to 22 s (both of those: 72 atoms, 4 k-points) on 4 vCPUs (AMD EPYC), summing to 4.6 min.", "r²SCAN DFPT permittivity and Born charges with their ground state (24 atoms, 36 k-points, further k-points of its own for the field's response): 33 s on 16 vCPUs (Intel Xeon).", "phono3py and FourPhonon, phonon Boltzmann transport with three-phonon scattering and randomly sampled four-phonon processes, after a fit of force constants to given forces (24 atoms, 245 three-phonon q-points): 4.9 min on 16 vCPUs (AMD EPYC).", "Together these used 4.5 vCPU-hours."]}}